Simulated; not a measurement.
{"formula": "ZnS", "space_group": "P3m1", "property": "dielectric response", "method": {"name": "r²SCAN perturbation theory, at 0 K", "program": "dft", "known_error": "In our tests against measurements, in r²SCAN, electronic permittivities of main-group and closed-shell compounds were typically 4% too high (65 crystals), and static ones under 20 were 4% off (85, mostly measured at room temperature)."}, "notes": ["The indices and the reflectance, at normal incidence, hold well below the gap and above the vibrations, and the polarisability is by Clausius and Mossotti's relation. A single permittivity is a mean over directions, and the single index and the reflectance follow from the mean electronic permittivity. The principal indices are listed lowest first, and the birefringence is their spread.", "Tensors have x along a and y in the plane of a and b, and a Born tensor is that of the atom at its site's listed position, with a row for each direction of the field. An element's sites are numbered in the structure's order.", "The listed frequencies are harmonic, at Γ and transverse, with each degenerate set given once. Stability away from Γ wasn't calculated.", "The static permittivity is for a cell that keeps its shape, so it leaves out any part from a piezoelectric strain.", "The remaining notes are on the crystal's structure and ground state.", "The gap in r²SCAN is typically 20 to 30% too narrow, by our tests."], "caution": "Some of these results are doubtful; see the notes after them.", "structure": {"cell": {"a": 3.81, "c": 49.821}, "sites": [["Zn", "1a", 0, 0, 0], ["Zn", "1a", 0, 0, 0.1251], ["Zn", "1a", 0, 0, 0.3125], ["Zn", "1a", 0, 0, 0.4376], ["Zn", "1a", 0, 0, 0.6875], ["Zn", "1a", 0, 0, 0.8127], ["Zn", "1b", "1/3", "2/3", 0.0625], ["Zn", "1b", "1/3", "2/3", 0.25], ["Zn", "1b", "1/3", "2/3", 0.5], ["Zn", "1b", "1/3", "2/3", 0.6251], ["Zn", "1b", "1/3", "2/3", 0.8751], ["Zn", "1c", "2/3", "1/3", 0.1876], ["Zn", "1c", "2/3", "1/3", 0.375], ["Zn", "1c", "2/3", "1/3", 0.5625], ["Zn", "1c", "2/3", "1/3", 0.7501], ["Zn", "1c", "2/3", "1/3", 0.9375], ["S", "1a", 0, 0, 0.0468], ["S", "1a", 0, 0, 0.1719], ["S", "1a", 0, 0, 0.3593], ["S", "1a", 0, 0, 0.4844], ["S", "1a", 0, 0, 0.7344], ["S", "1a", 0, 0, 0.8595], ["S", "1b", "1/3", "2/3", 0.1095], ["S", "1b", "1/3", "2/3", 0.2968], ["S", "1b", "1/3", "2/3", 0.5468], ["S", "1b", "1/3", "2/3", 0.6719], ["S", "1b", "1/3", "2/3", 0.9219], ["S", "1c", "2/3", "1/3", 0.2344], ["S", "1c", "2/3", "1/3", 0.4219], ["S", "1c", "2/3", "1/3", 0.6095], ["S", "1c", "2/3", "1/3", 0.797], ["S", "1c", "2/3", "1/3", 0.9844]], "relaxed_in": "r²SCAN", "starting_structure": "a calculated one from the Materials Project"}, "values": {"static_permittivity": 8.5, "electronic_permittivity": 5.42, "ionic_permittivity": 3.08, "refractive_index": 2.33, "principal_refractive_indices": [2.327, 2.327, 2.332], "birefringence": 0.005, "reflectance_below_the_gap": 0.159, "electronic_polarisability_Å3_per_formula_unit": 5.57, "static_permittivity_tensor": [[8.46, 0, 0], [0, 8.46, 0], [0, 0, 8.58]], "electronic_permittivity_tensor": [[5.41, 0, 0], [0, 5.41, 0], [0, 0, 5.44]], "born_charges_e": [{"site": "Zn1", "mean": 1.99}, {"site": "Zn2", "mean": 1.98, "tensor": [[1.95, 0, 0], [0, 1.95, 0], [0, 0, 2.02]]}, {"site": "Zn3", "mean": 1.99}, {"site": "Zn4", "mean": 1.98, "tensor": [[1.95, 0, 0], [0, 1.95, 0], [0, 0, 2.02]]}, {"site": "Zn5", "mean": 1.99}, {"site": "Zn6", "mean": 1.98, "tensor": [[1.95, 0, 0], [0, 1.95, 0], [0, 0, 2.02]]}, {"site": "Zn7", "mean": 1.98, "tensor": [[1.97, 0, 0], [0, 1.97, 0], [0, 0, 1.99]]}, {"site": "Zn8", "mean": 1.99}, {"site": "Zn9", "mean": 1.99}, {"site": "Zn10", "mean": 1.98, "tensor": [[1.95, 0, 0], [0, 1.95, 0], [0, 0, 2.02]]}, {"site": "Zn11", "mean": 1.99}, {"site": "Zn12", "mean": 1.99}, {"site": "Zn13", "mean": 1.98, "tensor": [[1.97, 0, 0], [0, 1.97, 0], [0, 0, 1.99]]}, {"site": "Zn14", "mean": 1.98, "tensor": [[1.97, 0, 0], [0, 1.97, 0], [0, 0, 1.99]]}, {"site": "Zn15", "mean": 1.98, "tensor": [[1.97, 0, 0], [0, 1.97, 0], [0, 0, 1.99]]}, {"site": "Zn16", "mean": 1.99}, {"site": "S1", "mean": -1.98, "tensor": [[-1.97, 0, 0], [0, -1.97, 0], [0, 0, -2.01]]}, {"site": "S2", "mean": -1.98}, {"site": "S3", "mean": -1.98, "tensor": [[-1.97, 0, 0], [0, -1.97, 0], [0, 0, -2.01]]}, {"site": "S4", "mean": -1.98}, {"site": "S5", "mean": -1.98, "tensor": [[-1.97, 0, 0], [0, -1.97, 0], [0, 0, -2.01]]}, {"site": "S6", "mean": -1.98}, {"site": "S7", "mean": -1.98, "tensor": [[-1.97, 0, 0], [0, -1.97, 0], [0, 0, -2.01]]}, {"site": "S8", "mean": -1.99}, {"site": "S9", "mean": -1.98, "tensor": [[-1.97, 0, 0], [0, -1.97, 0], [0, 0, -2.01]]}, {"site": "S10", "mean": -1.98}, {"site": "S11", "mean": -1.99}, {"site": "S12", "mean": -1.99}, {"site": "S13", "mean": -1.98, "tensor": [[-1.97, 0, 0], [0, -1.97, 0], [0, 0, -2.01]]}, {"site": "S14", "mean": -1.98, "tensor": [[-1.97, 0, 0], [0, -1.97, 0], [0, 0, -2.01]]}, {"site": "S15", "mean": -1.98, "tensor": [[-1.97, 0, 0], [0, -1.97, 0], [0, 0, -2.01]]}, {"site": "S16", "mean": -1.99}], "infrared_active_frequencies_cm-1": [18, 18, 34, 34, 40, 40, 47, 48, 58, 58, 64, 65, 69, 69, 71, 71, 77, 78, 112, 113, 142, 142, 165, 166, 183, 183, 193, 193, 273, 274, 274, 274, 275, 276, 277, 278, 280, 280, 281, 284, 285, 286, 286, 287, 288, 338, 338, 338, 338, 338, 338, 339, 340, 340, 340, 341, 342, 342, 342], "permittivity_that_each_adds": [0.0, 0.0, 0.0, 0.0, 0.0, 0.0, 0.0, 0.0, 0.0, 0.0, 0.0, 0.0, 0.0, 0.0, 0.0, 0.0, 0.0, 0.0, 0.0, 0.0, 0.0, 0.0, 0.0, 0.0, 0.0, 0.0, 0.0, 0.0, 1.05, 1.98, 0.0, 0.04, 0.0, 0.0, 0.01, 0.0, 0.01, 0.0, 0.0, 0.0, 0.0, 0.0, 0.0, 0.0, 0.0, 0.0, 0.0, 0.0, 0.0, 0.0, 0.0, 0.0, 0.0, 0.0, 0.0, 0.0, 0.0, 0.0, 0.0], "other_optical_frequencies_cm-1": [72, 196, 342], "highest_polar_longitudinal_frequency_cm-1": 343}, "measured": ["Measured on ZnS (phase not stated): electronic permittivity 5.07 (300 K).", "Measured on ZnS (cubic, F-43m): electronic permittivity 5.1 (298 K).", "Measured on ZnS (F-43m): electronic permittivity 5.13.", "Measured on ZnS (F-43m): highest zone-centre phonon 277 cm⁻¹ (Raman scattering at room temperature).", "Measured on ZnS (cubic, F-43m): refractive index 2.4 (at 632 nm, 298 K).", "Measured on ZnS (phase not stated): refractive index 2.35 (at 589 nm, 293 K).", "Measured on ZnS (phase not stated): refractive index 2.356 (298 K).", "Measured on ZnS (wurtzite, P63mc): size of the birefringence 0.02.", "Measured on ZnS (wurtzite, P63mc): size of the birefringence 0.004 (single crystal, at 1400 nm).", "Measured on ZnS (F-43m): static permittivity 8.9 (300 K, oscillator fit to infrared reflectivity).", "Measured on ZnS (zincblende, F-43m): static permittivity 8.1.", "Measured on ZnS (sphalerite, F-43m): zone-centre LO phonon 355 cm⁻¹.", "Measured on ZnS (zincblende, F-43m): zone-centre LO phonon 350 cm⁻¹ (298 K, Raman scattering).", "Measured on ZnS (cubic, F-43m): zone-centre LO phonon 352 cm⁻¹ (300 K)."], "ground_state": {"method": "r²SCAN", "program": "dft", "energy_above_hull_meV_per_atom": 0, "magnetic_order": "none"}, "notes_on_the_results": {"notes": ["The k-mesh may be coarse for the vibrations. It wasn't refined further, since a small error in their forces would change the static permittivity by under 4%.", "Of the 3.08 that the ions add to the mean permittivity, 1.98 comes from the vibration at 274 cm⁻¹ (kinetic energy 67% S and 33% Zn) and 1.05 from that at 273 cm⁻¹ (67% S and 33% Zn). The polar vibrations' mean frequency, weighted by what each adds and taken over inverse squares, is 273 cm⁻¹.", "The lowest optical vibration's kinetic energy is 68% Zn and 32% S, and the highest one's 69% S and 31% Zn.", "The lowest frequency is too near zero to tell whether the crystal would distort, since for such a vibration a real one under 20 cm⁻¹ can't be told from an imaginary one."]}, "run_times": {"this_property": ["r²SCAN DFPT Γ-point phonons, permittivity and Born charges with their ground state (32 atoms, 49 k-points, further k-points of its own for the field's response): 5.0 min on 16 vCPUs (Intel Xeon)."]}}